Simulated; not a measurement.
{"formula": "BaPu2F8", "space_group": "P-1", "property": "refractive index and optical absorption", "method": {"name": "r²SCAN by independent particles, moved to HSE06's gap, without excitons, local fields, phonons or spin–orbit coupling", "program": "dft", "known_error": "We have no test on magnets, and in our tests on 54 other crystals with direct gaps over 1.2 eV, it missed the refractive index measured below the gap by 3% on average."}, "notes": ["Spin–orbit coupling, which is left out, splits a partly filled f shell, and may change the gap and this spectrum markedly.", "The onsets share the error of HSE06's gap. We have no test on such magnets, and in our tests on four magnetic dioxides of actinides HSE06 missed the measured gap by 0.3 eV on average.", "The remaining notes are on the crystal's structure and ground state.", "A partly filled 5f shell has several states in r²SCAN, and a calculation can end in one that is up to 0.1 eV per atom above the lowest, with another gap and another ranking of the magnetic orders. An order of the 5f electrons can distort a crystal far more here than it really does: in our tests it strained a cubic one by 3.5%.", "r²SCAN puts the filled 5f levels of plutonium too high and the empty ones too low, so the real gap may be much wider than r²SCAN's, as it was by 1.5 to 2 eV in our tests of three dioxides.", "With spin–orbit coupling a gap in r²SCAN is usually too narrow, so it needn't be nearer the real one than the gap without.", "r²SCAN can choose the wrong magnetic order, or give one to a crystal that really has none."], "caution": "Some of these results are doubtful; see the notes after them.", "values": {"refractive_index_at_long_wavelengths": 1.6, "electronic_permittivity": 2.56, "refractive_index_at_589_nm": 1.62, "refractive_index_at_589_nm_by_polarisation": {"at 47° from b": 1.6, "at 23° from c": 1.61, "at 6° from a": 1.63}, "birefringence_at_long_wavelengths": 0.02, "birefringence_at_589_nm": 0.032, "abbe_number": 45, "onset_of_direct_absorption_at_1_per_μm_eV": 3.57, "onset_above_band_gap_eV": 0.01, "onset_of_direct_absorption_at_10_per_μm_eV": 3.59, "direct_absorption_at_589_nm_per_μm": 0, "efficiency_of_an_ideal_solar_cell_0.5_μm_thick_by_direct_absorption_percent": 0.9}, "structure": {"cell": {"a": 4.395, "b": 6.456, "c": 6.629, "alpha": 112.73, "beta": 98.11, "gamma": 94.48}, "sites": [["Ba", "1a", 0, 0, 0], ["Pu", "2i", 0.476, 0.3245, 0.6769], ["F", "2i", 0.0068, 0.7467, 0.2414], ["F", "2i", 0.2121, 0.383, 0.3714], ["F", "2i", 0.425, 0.9452, 0.6677], ["F", "2i", 0.4308, 0.6828, 0.9575]], "relaxed_in": "r²SCAN", "starting_structure": "a calculated one from the Alexandria database"}, "ground_state": {"method": "r²SCAN", "program": "dft", "energy_above_hull_meV_per_atom": 29, "magnetic_order": "antiferromagnetic", "kind_of_order_is_decided_in_this_method": false}, "notes_on_the_results": {"notes": ["Every transition is moved up by 2.77 eV, which makes the least direct gap 3.57 eV, as in HSE06. That is also its band gap, to within 0.02 eV.", "The transition across r²SCAN's least direct gap is forbidden or nearly so: its Kane energy 2|p|²/m is under 0.01 eV. No transition at that point up to 3.0 eV higher has a mean Kane energy of 1 eV. But absorption is strong just above that gap, so the transition across the least direct gap doesn't describe the edge.", "Some polarisation reaches 1 per μm at 3.57 eV, and at 3.89 eV all of them do, a spread of 0.33 eV. The first polarisation lies along a and the last at 12° from b, 84° apart. In between, the strongest absorption falls back to 0.71 per μm, at 3.76 eV.", "Up to 11 eV, the mean ε₂, smoothed by 0.1 eV, has peaks of 0.50 at 7.4 eV and 0.82 at 9.1 eV.", "The shift exceeds the gap that it corrects, so the strength of the absorption near the edge is uncertain. Where that absorption is strong, the index is uncertain too, even at long wavelengths. In a magnet one shift for all transitions is crude, and those within an ion's own shell, which colour many such crystals, are missing. With Pu, spin–orbit coupling could lower the edge by anything from almost nothing to about 1.2 eV, and no value from this spectrum is corrected for that. If p, d or f levels of Pu form a band edge, spin–orbit coupling mixes them, which can brighten a weak or forbidden transition, though not one that parity forbids, and can shrink the spread between polarisations. r²SCAN misplaces the f levels of Pu, so the transitions from or to them are unreliable.", "The remaining notes are on the crystal's structure and ground state.", "The crystal's relaxation began in space group C2/m with 11 atoms in the primitive cell, and didn't keep that symmetry.", "The ground state's moments on plutonium are the spins alone, without the orbital moments that spin–orbit coupling brings. The real moments on plutonium, and their order, may be quite different, or they may vanish."]}, "run_times": {"this_property": ["HSE06 single point with band energies, 2 runs (22 atoms, 24 k-points, bands at 4 k-points, spin-polarised): 22 to 33 min each on 16 vCPUs (Intel Xeon).", "PBEsol+U single point, 2 runs (22 atoms, 8 k-points, spin-polarised): 18 s to 3.8 min each on 4 vCPUs (Intel Xeon).", "PBEsol+U search for the lowest filling of the orbitals (22 atoms, 8 k-points, spin-polarised, light settings): 5.3 min on 4 vCPUs (Intel Xeon).", "r²SCAN single point with independent-particle optics, 2 runs (22 atoms, 144 k-points, spin-polarised): 2.4 min (1 k-point for the optics, 87 empty bands) and 16 min (129 empty bands, k·p interpolation between the k-points) on 16 vCPUs.", "Together these used 20 vCPU-hours."]}}